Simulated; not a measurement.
{"formula": "EuGdH4", "space_group": "P4/mmm", "property": "relaxed structure and formation energy", "method": {"name": "r²SCAN", "program": "dft", "known_error": "On compounds other than oxides and halides in our tests, it missed measured formation enthalpies by 0.06 eV per atom and volumes by 1.6% on average. Its competing phases and elements may have used any of our builds. Put on one zero, their energies agreed within 0.13 meV per atom in nine of ten, but about one magnetic run in fifty ended in another state."}, "notes": ["A learned potential took the relaxation's first steps, and DFT finished it. No distortion of lower symmetry was looked for, except any that an order of spins or orbitals brings, so the crystal may be unstable against one.", "The hull is built from a list of measured and predicted phases of these elements, in the same method. Most of those were relaxed by a learned potential and then loosely by DFT, which in a few left the potential's cell as it was.", "The states at the Fermi level are averaged over about 0.1 eV.", "The formation energy leaves out zero-point energy, which matters with so much hydrogen.", "Our list of phases has no other structure of this formula, so none was compared.", "r²SCAN puts Eu's filled 4f levels too high, which narrows the gap of a compound of divalent Eu or closes it, and its volume can be 5% too small.", "r²SCAN can choose the wrong magnetic order in a metal."], "values": {"formation_energy_eV_per_atom": -0.694, "energy_above_hull_meV_per_atom": 18, "cohesive_energy_eV_per_atom": 3.28, "band_gap_eV": 0.0, "states_at_fermi_level_per_eV_per_atom": 0.36, "unenhanced_sommerfeld_coefficient_mJ_per_K2_per_mol_of_atoms": 0.85, "density_g_per_cm3": 6.48, "volume_Å3_per_atom": 13.38, "magnetic_order": "ferromagnetic", "kind_of_order_is_decided_in_this_method": true, "net_moment_μB_per_formula_unit": 14.61, "dimensions_of_bonding": 3, "is_polar": false, "nearest_neighbours_Å": {"Gd–H": 2.3, "Eu–H": 2.41}, "neighbours": {"Eu": "8 H at 2.41 Å and 4 Eu at 3.83 Å [EuH₈ cube]", "Gd": "8 H at 2.30 Å [GdH₈ cube]", "H": "2 Gd at 2.30 Å and 2 Eu at 2.41 Å"}, "shortest_distances_of_other_pairs_Å": {"Gd–Gd": 3.83, "Eu–Gd": 3.85}, "lowest_mixture_of_other_formulas": [{"formula": "EuH2", "space_group": "Pnma", "share_of_atoms": 0.5, "formation_energy_eV_per_atom": -0.683, "structure_is_from": "the Materials Project"}, {"formula": "GdH2", "space_group": "Fm-3m", "share_of_atoms": 0.5, "formation_energy_eV_per_atom": -0.742, "structure_is_from": "the Materials Project"}], "energy_above_that_mixture_meV_per_atom": 18}, "structure": {"cell": {"a": 3.827, "c": 5.48}, "sites": [["Eu", "1a", 0, 0, 0], ["Gd", "1d", 0.5, 0.5, 0.5], ["H", "4i", 0, 0.5, 0.2672]], "relaxed_in": "r²SCAN", "before_relaxation": {"source": "a calculated one, made by putting other elements into a structure from the Materials Project or the Crystallography Open Database and relaxing it with the learned potential PET-OMat", "space_group": "P4/mmm", "cell": {"a": 3.85, "c": 5.488}, "sites": [["Eu", "1a", 0, 0, 0], ["Gd", "1d", 0.5, 0.5, 0.5], ["H", "4i", 0, 0.5, 0.265]]}}, "notes_on_the_results": {"notes": ["Through its 8 H, Eu shares edges with 4 Eu and 8 Gd. Through its 8 H, Gd shares edges with 8 Eu and 4 Gd.", "The formation energy is relative to distorted bcc Eu (antiferromagnetic in r²SCAN), ferromagnetic hcp Gd and H₂ molecules.", "The relaxed crystal is itself among the listed phases, one built by analogy with a form of GdYH₄."]}, "run_times": {"relaxation_and_ground_state": ["r²SCAN single point, 13 runs (spin-polarised): from 6 s (6 atoms, 108 k-points) to 37 s (6 atoms, 2,048 k-points) on 4 vCPUs (Intel Xeon), summing to 2.9 min.", "r²SCAN single point, 6 runs (spin-polarised): from 6 s (12 atoms, 250 k-points, light settings) to 73 s (24 atoms, 512 k-points) on 16 vCPUs (Intel Xeon), summing to 2.6 min.", "r²SCAN relaxation, 3 runs (spin-polarised): from 6 s (6 atoms, 490 k-points, 5 steps) to 25 s (24 atoms, 120 k-points, 5 steps) on 16 vCPUs (Intel Xeon), summing to 44 s.", "r²SCAN single point with band energies (6 atoms, 2,048 k-points, bands at 258 k-points, spin-polarised): 18 s on 16 vCPUs (Intel Xeon).", "Together these used 70 vCPU-minutes."]}}